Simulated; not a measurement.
{"formula": "Mn4Al11", "space_group": "P-1", "property": "surface energy and work function", "of": {"face": "(0 0 1)", "termination": "Mn, with 2 Al at 0.26 Å beneath it as cut"}, "method": {"name": "r²SCAN on a slab", "program": "dft", "known_error": "In our r²SCAN tests on four faces of Fe and Ni, work functions were 0.25 to 1.0 eV too low, and Fe's mean surface energy matched measurement; other magnets' are untested."}, "notes": ["The slab was started in the crystal's magnetic order, and no other was tried at the face.", "The surface stress is rough: in our test on one face of a metal, it went from 0.8 to 1.9 N/m with the mesh and the thickness.", "The moments are sizes, for each element's outermost atoms, however deep those lie. Each is within a sphere whose radius is about 0.4 of its atom's shortest bond, so a change in that bond at the face changes the value by that alone.", "The cut breaks 23.9 Mn–Al (2.56 to 2.85 Å), 19.9 Al–Al (2.66 to 2.83 Å) and 4.0 Mn–Mn (2.71 Å) bonds per nm², for the two new faces together.", "The slab is bare and stoichiometric. A learned potential (PET-OMat) chose its cut and starting positions, from which r²SCAN relaxed it. A reconstruction may have been missed, and no other thickness was tried.", "The remaining notes are on the crystal's structure and ground state.", "r²SCAN can give a metal moments that are too large, or that the real one lacks, and can choose the wrong order."], "values": {"surface_energy_J_per_m2": 1.36, "work_function_eV": 4.33, "tensile_surface_stress_averaged_over_directions_N_per_m": 0.8, "outer_atoms_move_out_from_slab_middle_A": {"Mn": 0.0}, "moment_within_spheres_of_topmost_atoms_μB": {"Mn": 3.34}, "their_moment_within_spheres_in_the_crystal_μB": {"Mn": 2.62}}, "structure": {"cell": {"a": 5.006, "b": 5.099, "c": 8.804, "alpha": 74.71, "beta": 87.98, "gamma": 79.9}, "sites": [["Mn", "2i", 0.3235, 0.8636, 0.5968], ["Mn", "2i", 0.3372, 0.6108, 0.1287], ["Al", "1a", 0, 0, 0], ["Al", "2i", 0.0659, 0.8442, 0.3179], ["Al", "2i", 0.154, 0.541, 0.8735], ["Al", "2i", 0.1602, 0.3003, 0.3778], ["Al", "2i", 0.4142, 0.3419, 0.6314], ["Al", "2i", 0.4764, 0.1054, 0.1274]], "relaxed_in": "r²SCAN", "starting_structure": "a measured one from the Crystallography Open Database", "slab": {"atoms": 30, "thickness_A": 17.0, "surface_cell": {"a": 5.01, "b": 5.1, "gamma": 79.9}}}, "ground_state": {"method": "r²SCAN", "program": "dft", "energy_above_hull_meV_per_atom": 9, "magnetic_order": "ferrimagnetic"}, "run_times": {"this_property": ["The learned potential PET-OMat, first guess at the structure, which DFT may not use (15 atoms): 10 s on 4 vCPUs (Intel Xeon).", "The learned potential PET-OMat, screening and relaxations of candidate slabs, 4 runs (at most 96 atoms): from 58 s (1 face) to 8.1 min (15 faces) on 16 vCPUs, summing to 13 min.", "r²SCAN relaxation in a fixed cell, 6 runs (spin-polarised, cell with vacuum): from 16 min (45 atoms, 40 k-points, 6 steps) to 48 min (90 atoms, 20 k-points, 10 steps) on 16 vCPUs, summing to 3.2 h.", "r²SCAN single point, 9 runs (spin-polarised): from 1.9 min (15 atoms, 1,078 k-points) to 22 min (45 atoms, 77 k-points, cell with vacuum) on 16 vCPUs, summing to 69 min.", "r²SCAN single point, 2 runs (90 atoms, 42 k-points, spin-polarised, cell with vacuum): 6.8 to 8.0 min each on 32 vCPUs (AMD EPYC).", "Together these used 81 vCPU-hours.", "These runs were for 6 cuts of its faces together."]}}